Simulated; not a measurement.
{"formula": "Co3B7O13Cl", "space_group": "R3c", "property": "dielectric response", "method": {"name": "r²SCAN+U (U = 2.3 eV on Co) finite displacements for the vibrations and the Born charges, by forces and Berry phases, and HSE06 perturbation theory for the electronic permittivity, at 0 K, in its magnetic order and averaged over that order's domains", "program": "dft", "known_error": "In our tests of this method on magnetic insulators in which HSE06 gave a value, most of them with a U, the electronic permittivity was typically 5% from the measured one (12 crystals, whose mean errors reached 10%), and the static one typically 7% (15, many measured at room temperature, whose mean errors reached 21%)."}, "notes": ["Perturbation theory here doesn't take r²SCAN with spin, so the electronic permittivity is HSE06's, on the same structure.", "The indices and the reflectance, at normal incidence, hold well below the gap and above the vibrations, and the polarisability is by Clausius and Mossotti's relation. A single permittivity is a mean over directions, and the single index and the reflectance follow from the mean electronic permittivity. The principal indices are listed lowest first, and the birefringence is their spread.", "Tensors have x along a and y in the plane of a and b, and a Born tensor is that of the atom at its site's listed position, with a row for each direction of the field. An element's sites are numbered in the structure's order.", "The listed frequencies are harmonic, at Γ and transverse, with each degenerate set given once. Stability away from Γ wasn't calculated.", "The static permittivity is for a cell that keeps its shape, so it leaves out any part from a piezoelectric strain.", "The remaining notes are on the crystal's structure and ground state.", "In our tests on oxides, the gap in r²SCAN with a U missed measured ones by 0.5 eV on average, and was about as often too wide as too narrow.", "r²SCAN+U can choose the wrong magnetic order, or give one to a crystal that really has none."], "structure": {"cell": {"a": 8.546, "c": 21.026}, "sites": [["Co", "18b", 0.0384, 0.5177, 0], ["B", "6a", 0, 0, 0.1085], ["B", "18b", 0.0037, 0.5017, 0.2564], ["B", "18b", 0.1019, 0.2043, 0.4783], ["O", "6a", 0, 0, 0.4956], ["O", "18b", 0.0002, 0.1601, 0.6115], ["O", "18b", 0.0229, 0.2212, 0.9191], ["O", "18b", 0.0259, 0.4377, 0.6949], ["O", "18b", 0.0709, 0.3759, 0.1372], ["Cl", "6a", 0, 0, 0.2736]], "relaxed_in": "r²SCAN+U (U = 2.3 eV on Co)", "starting_structure": "a calculated one from the Materials Project"}, "values": {"static_permittivity": 7.79, "electronic_permittivity": 3.14, "ionic_permittivity": 4.66, "refractive_index": 1.77, "principal_refractive_indices": [1.746, 1.783, 1.783], "birefringence": 0.036, "reflectance_below_the_gap": 0.077, "electronic_polarisability_Å3_per_formula_unit": 22.0, "static_permittivity_tensor": [[8.32, 0, 0], [0, 8.32, 0], [0, 0, 6.75]], "electronic_permittivity_tensor": [[3.18, 0, 0], [0, 3.18, 0], [0, 0, 3.05]], "born_charges_e": [{"site": "Co", "mean": 2.37, "tensor": [[2.35, -0.24, 0.22], [-0.24, 2.54, 0.08], [0.31, 0.04, 2.22]]}, {"site": "B1", "mean": 2.45, "tensor": [[2.84, -0.04, 0], [0.04, 2.84, 0], [0, 0, 1.66]]}, {"site": "B2", "mean": 2.52, "tensor": [[2.57, -0.06, 0], [0.05, 2.41, 0.13], [0.06, -0.05, 2.57]]}, {"site": "B3", "mean": 2.49, "tensor": [[2.38, -0.01, -0.08], [-0.05, 2.69, 0.17], [-0.06, 0.11, 2.42]]}, {"site": "O1", "mean": -1.96, "tensor": [[-2.2, -0.06, 0], [0.06, -2.2, 0], [0, 0, -1.47]]}, {"site": "O2", "mean": -1.81, "tensor": [[-1.69, 0.1, 0.4], [0.13, -2.53, 0.15], [0.42, 0.04, -1.21]]}, {"site": "O3", "mean": -1.82, "tensor": [[-2.13, -0.25, -0.23], [-0.23, -1.26, 0.13], [-0.22, 0.14, -2.06]]}, {"site": "O4", "mean": -1.77, "tensor": [[-1.27, -0.31, 0.34], [-0.25, -1.8, 0.08], [0.34, -0.01, -2.25]]}, {"site": "O5", "mean": -1.76, "tensor": [[-1.78, -0.01, 0.58], [0.12, -2.07, -0.15], [0.58, -0.08, -1.43]]}, {"site": "Cl", "mean": -1.16, "tensor": [[-1.25, -0.01, 0], [0.01, -1.25, 0], [0, 0, -0.97]]}], "infrared_active_frequencies_cm-1": [98, 126, 136, 150, 159, 167, 172, 173, 176, 191, 191, 218, 220, 228, 229, 253, 257, 309, 349, 356, 361, 376, 395, 405, 439, 454, 460, 469, 499, 526, 531, 556, 564, 585, 607, 615, 626, 629, 648, 665, 672, 710, 727, 749, 793, 797, 801, 851, 858, 879, 910, 934, 942, 944, 959, 979, 993, 996, 1013, 1054, 1057, 1066, 1074, 1080, 1119, 1131, 1168, 1185, 1375, 1385], "permittivity_that_each_adds": [0.0, 0.01, 0.0, 0.15, 0.01, 1.0, 0.25, 0.07, 0.06, 0.02, 0.0, 0.36, 0.17, 0.28, 0.3, 0.02, 0.13, 0.0, 0.01, 0.0, 0.01, 0.0, 0.0, 0.01, 0.04, 0.03, 0.0, 0.0, 0.0, 0.0, 0.02, 0.01, 0.02, 0.01, 0.0, 0.03, 0.04, 0.01, 0.0, 0.08, 0.0, 0.09, 0.01, 0.0, 0.01, 0.01, 0.01, 0.04, 0.01, 0.15, 0.19, 0.16, 0.0, 0.03, 0.12, 0.05, 0.15, 0.22, 0.02, 0.0, 0.01, 0.01, 0.0, 0.01, 0.0, 0.03, 0.03, 0.06, 0.07, 0.0], "other_optical_frequencies_cm-1": [117, 152, 201, 204, 245, 297, 324, 376, 442, 496, 526, 545, 581, 625, 678, 739, 766, 947, 955, 1016, 1056, 1117, 1179, 1190], "highest_polar_longitudinal_frequency_cm-1": 1413}, "ground_state": {"method": "r²SCAN+U", "program": "dft", "energy_above_hull_meV_per_atom": 0, "magnetic_order": "antiferromagnetic"}, "notes_on_the_results": {"notes": ["Of the 4.66 that the ions add to the mean permittivity, 1.00 comes from the vibration at 167 cm⁻¹ (kinetic energy 56% Cl and 36% Co). The lowest vibration that adds 0.1 or more is at 150 cm⁻¹ (79% Co and 16% O), and adds 0.15. The polar vibrations' mean frequency, weighted by what each adds and taken over inverse squares, is 235 cm⁻¹.", "The lowest optical vibration's kinetic energy is 74% Co and 19% Cl, and the highest one's 73% B and 27% O.", "A comparison in PBEsol, with a U of 3.32 eV on Co, on the crystal relaxed again, gave no result. One of its runs stopped before its end. That relaxation, and any run in PBEsol with phonons or Berry phases, count in this record's times, but not in its values."]}, "run_times": {"this_property": ["r²SCAN+U finite-difference Γ-point phonons with their ground state (48 atoms, 3×3×3 k-mesh, spin-polarised): 2.9 h on 16 vCPUs (Intel Xeon).", "r²SCAN+U single point with Berry-phase polarisation, 145 runs (48 atoms, 3×3×3 k-mesh, spin-polarised): 31 s to 1.9 min each on 16 vCPUs, summing to 3.0 h.", "HSE06 single point (48 atoms, 9 k-points, spin-polarised): 14 min on 16 vCPUs (Intel Xeon).", "HSE06 DFPT permittivity and Born charges with their ground state (48 atoms, 9 k-points, further k-points of its own for the field's response, spin-polarised): 21 min on 32 vCPUs (Intel Xeon).", "PBEsol+U single point, 3 runs (48 atoms, spin-polarised): from 29 s (3×3×3 k-mesh) to 1.7 min (96 k-points) on 16 vCPUs (Intel Xeon), summing to 3.3 min.", "PBEsol+U search for the lowest filling of the orbitals (48 atoms, 9 k-points, spin-polarised, light settings): 6.1 min on 4 vCPUs (Intel Xeon).", "PBEsol+U relaxation (48 atoms, 3×3×3 k-mesh, spin-polarised, 6 steps): 1.8 min on 16 vCPUs (Intel Xeon).", "PBEsol+U single point with band energies, 2 runs (48 atoms, 96 k-points, spin-polarised): 2.2 min (bands at 16 k-points) and 3.7 min (bands at 119 k-points) on 16 vCPUs (Intel Xeon).", "PBEsol+U DFPT Γ-point phonons, permittivity and Born charges with their ground state, unfinished (48 atoms, 48 k-points, spin-polarised): 6.3 h on 16 vCPUs (Intel Xeon).", "Together these used 213 vCPU-hours."]}}